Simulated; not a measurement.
{"formula": "NiTa4Te4", "space_group": "Pbam", "property": "Bader charges", "method": {"name": "r²SCAN+rVV10, with Bader's analysis of the density", "program": "our DFT code", "known_error": "In our tests on over 100 crystals, our DFT code's and VASP's mean charges of an element differed by 0.01 e in the median, and by about 0.3 e at most, in perchlorates, where our DFT code's match a calculation with all the electrons."}, "notes": ["A Bader charge is not an oxidation state: in a salt it's usually smaller, and in an alloy it also counts how the atoms share the space.", "Our own script averages the atoms' charges, and gives any maximum of the density on a bond between two like atoms of a non-metal or metalloid to those atoms.", "Electrons between the atoms, as in an electride, count as an atom's unless the density has a maximum there.", "The values leave out spin–orbit coupling."], "caution": "The crystal's structure or ground state is in some doubt; see the notes after the results.", "values": {"mean_charges_e": {"Ni": -1.13, "Ta": 1.02, "Te": -0.74}, "mean_basin_volumes_Å3": {"Ni": 13.1, "Ta": 15.5, "Te": 39.0}}, "structure": {"cell": {"a": 10.655, "b": 18.368, "c": 4.728}, "sites": [["Ni", "4e", 0, 0, 0.2501], ["Ta", "4g", 0.0621, 0.1204, 0], ["Ta", "4g", 0.2096, 0.9657, 0], ["Ta", "4h", 0.1046, 0.8902, 0.5], ["Ta", "4h", 0.1911, 0.061, 0.5], ["Te", "4g", 0.1703, 0.605, 0], ["Te", "4g", 0.1777, 0.8122, 0], ["Te", "4h", 0.1021, 0.2078, 0.5], ["Te", "4h", 0.1416, 0.4387, 0.5]], "relaxed_in": "r²SCAN+rVV10", "starting_structure": "a calculated one from the Materials Project"}, "ground_state": {"method": "r²SCAN+rVV10", "program": "our DFT code", "energy_above_hull_meV_per_atom": 0, "magnetic_order": "ferromagnetic", "kind_of_order_is_decided_in_this_method": false}, "notes_on_the_results": {"notes": ["The remaining notes are on the crystal's structure and ground state.", "The magnetic order is undecided, since the lowest states are too close to rank with confidence. DFT often gives a metal weak moments that the real one lacks, so this one's may not be real."]}, "run_times": {"this_property": ["Our DFT code, r²SCAN+rVV10 single point with Bader charges (36 atoms, 112 k-points, spin-polarised): 11 min on 16 vCPUs (AMD EPYC)."]}}